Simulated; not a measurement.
{"formula": "SbPO4", "space_group": "P2_1/m", "property": "point defect", "of": {"defect": "N on O's site", "site": ["O", "2e", 0.8277, 0.25, 0.3251]}, "method": {"name": "HSE06 supercell at one k-point, with the atoms held where r²SCAN+rVV10 left them after a search in PBEsol, and corrected for its size", "program": "VASP 6.6.1, with our DFT code for the band gap and the permittivities, and pydefect 0.10.1 for the correction", "known_error": "Only two deep acceptors' levels were checked, which were 0.06 and 0.13 eV deeper than measured."}, "notes": ["Only the nearest neighbours are listed, so longer bonds may be left out.", "The remaining notes are on the crystal's structure and ground state.", "The gap in r²SCAN+rVV10 is typically 20 to 30% too narrow, by our tests."], "caution": "Some of these results are doubtful; see the notes after them.", "values": {"host_band_gap_eV": 5.46, "stable_charges": [1, 0, -1], "transition_levels": [{"charges": "+1/0", "above_valence_band_eV": 0.14, "below_conduction_band_eV": 5.32}, {"charges": "0/-1", "above_valence_band_eV": 1.47, "below_conduction_band_eV": 3.99}]}, "structure": {"cell": {"a": 4.728, "b": 6.761, "c": 5.069, "beta": 94.91}, "sites": [["Sb", "2e", 0.2044, 0.25, 0.1733], ["P", "2e", 0.7227, 0.25, 0.6083], ["O", "2e", 0.3948, 0.25, 0.5523], ["O", "2e", 0.8277, 0.25, 0.3251], ["O", "4f", 0.1758, 0.5698, 0.2301]], "relaxed_in": "r²SCAN+rVV10", "starting_structure": "a calculated one from the Materials Project"}, "ground_state": {"method": "r²SCAN+rVV10", "program": "our DFT code", "energy_above_hull_meV_per_atom": 0, "magnetic_order": "none"}, "notes_on_the_results": {"notes": ["Charges from +1 to −1 were calculated, in a supercell of 48 atoms whose images lie 9.5 Å apart. There, at one mean-value k-point, away from Γ, VASP relaxed eleven defect structures with PBEsol, and then, with r²SCAN+rVV10, the best at each charge that the defect held. A relaxation stops, often at its first step in the second functional, once it is predicted to gain under 4 meV more in the first or 8 meV in the second, and that gain is counted. One that runs out of steps may have up to 50 meV left. The size correction (after Kumagai and Oba) uses a static permittivity of 6 to 33 by axis. Of three sites it is on the one that is lowest at a charge of −1, by 0.18 and 0.26 eV in PBEsol. Its other charges were started only there, and on another site its levels may differ.", "VASP then ran HSE06 on three of the defect's structures and on the perfect cell, with the atoms held. Those are the states that were stable in r²SCAN or might become so, and the hybrid hasn't tested any other charge. The valence-band top is the perfect cell's highest level, moved by r²SCAN's step from its k-point to the true top, and the gap of 5.5 eV is HSE06's by our DFT code. These values leave out spin–orbit coupling, which narrows the ground state's gap by 0.03 eV.", "As the Fermi level rises through the gap, the defect's charge goes from +1 to 0, then −1. (+1/0) lies 0.14 eV above the valence-band top and 5.32 eV below the conduction-band bottom. (0/−1) lies 1.47 eV above the valence-band top and 3.99 eV below the conduction-band bottom.", "Counting from the valence-band top, the study from r²SCAN+rVV10's energies, in the same gap, has (+1/0) at 0.01 eV; (0/−1) at 1.48 eV.", "At a charge of −1, it has 1 P at 1.58 Å and 1 Sb at 2.00 Å, where O had 1 P at 1.56 Å and 1 Sb at 2.00 Å. At a charge of 0, with one unpaired electron and 77% of the atoms' spin on one N, it has 1 P at 1.65 Å and 1 Sb at 2.08 Å, where O had 1 P at 1.56 Å and 1 Sb at 2.00 Å. At a charge of +1, it has 1 P at 1.67 Å and 2 Sb at 2.11 to 2.19 Å, where O had 1 P at 1.56 Å and 1 Sb at 2.00 Å, and lies 0.5 Å off the site, and one Sb atom has moved 0.7 Å off its site.", "At a charge of +1 at least one starting structure didn't settle, or rearranged the whole cell, and is left out.", "In the study in r²SCAN, the last hole at a charge of +1 is bound hardly more deeply, if at all, than one that traps itself in the perfect crystal, which gains 0.42 eV with its self-interaction avoided. So it may belong or pass to the host, and that charge may not be stable. HSE06 often makes so wide a gap too narrow, by a few tenths of an eV or, in the widest, by over 2 eV, so levels may lie further from one edge or both than is given, and one just inside the true gap may be missed."]}, "run_times": {"this_property": ["Our DFT code, r²SCAN single point, 2 runs (12 atoms): 7 s (60 k-points) and 16 s (240 k-points) on 4 vCPUs (AMD EPYC).", "Our DFT code, r²SCAN single point with band energies (12 atoms, 60 k-points, bands at 128 k-points): 8 s on 16 vCPUs (AMD EPYC).", "Our DFT code, r²SCAN single point with band energies, 2 runs (12 atoms): 8 s (108 k-points, bands at 4 k-points) and 10 s (60 k-points, bands at 29 k-points) on 4 vCPUs (AMD EPYC).", "Our DFT code, HSE06 single point with band energies (12 atoms, 45 k-points, bands at 6 k-points): 54 s on 16 vCPUs (AMD EPYC).", "Our DFT code, r²SCAN DFPT Γ-point phonons, permittivity and Born charges with their ground state (12 atoms, 60 k-points, further k-points of its own for the field's response): 22 s on 16 vCPUs (AMD EPYC).", "pydefect, finite-size charge corrections, 13 runs: 2 to 3 s each on 4 vCPUs, summing to 28 s.", "Its runs, timed or not, include those on the perfect crystal, and the semilocal search for the defect's structures."]}}